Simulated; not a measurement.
{"formula": "Tl2MnGeSe4", "space_group": "I-42m", "property": "relaxed structure and formation energy", "method": {"name": "r²SCAN+rVV10", "program": "our DFT code"}, "notes": ["A learned potential took the relaxation's first steps, and DFT finished it. No distortion of lower symmetry was looked for, except any that an order of spins or orbitals brings, so the crystal may be unstable against one.", "The values with spin–orbit coupling rest on a further run, with no atom moved and the spins started along c. All the others leave it out. In our tests on six compounds, our DFT code and VASP differed by 0.01 eV per atom on average in the coupling's effect on the formation energy.", "The hull is built from a list of measured and predicted phases of these elements, in the same method. Most of those were relaxed by a learned potential and then loosely by DFT, which in a few left the potential's cell as it was.", "In our tests the cohesive energies of 22 transition metals missed by 0.4 eV per atom on average, and a compound carries its elements' errors in proportion.", "Without spin–orbit coupling, which lowers free atoms of Tl, Pb, Bi and Po, the cohesive energy is too high.", "Our list of phases has no other structure of this formula, so none was compared.", "Its gap is called direct or indirect in the zone of the magnetic cell, which is twice as large as the crystal's primitive cell and folds its bands.", "Without a U, the gap in r²SCAN+rVV10 of a compound with moments on an open d shell can be several times too narrow.", "With spin–orbit coupling a gap in r²SCAN+rVV10 is usually too narrow, so it needn't be nearer the real one than the gap without.", "r²SCAN+rVV10 can choose the wrong magnetic order, or give one to a crystal that really has none."], "caution": "Some of these results are doubtful; see the notes after them.", "values": {"formation_energy_eV_per_atom": -0.568, "energy_above_hull_meV_per_atom": 0, "cohesive_energy_eV_per_atom": 3.45, "band_gap_eV": 0.78, "gap_is_direct": true, "least_direct_gap_eV": 0.78, "density_g_per_cm3": 6.74, "volume_Å3_per_atom": 26.25, "magnetic_order": "antiferromagnetic", "kind_of_order_is_decided_in_this_method": true, "net_moment_μB_per_formula_unit": 0.0, "formation_energy_with_spin_orbit_eV_per_atom": -0.53, "band_gap_with_spin_orbit_eV": 0.58, "dimensions_of_bonding": 3, "is_polar": false, "nearest_neighbours_Å": {"Ge–Se": 2.38, "Mn–Se": 2.57, "Tl–Tl": 3.27}, "neighbours": {"Tl": "2 Tl at 3.27 Å and 8 Se (4 at 3.35 and 4 at 3.48 Å)", "Mn": "4 Se at 2.57 Å [MnSe₄ tetrahedron, angles 92 to 119°]", "Ge": "4 Se at 2.38 Å [GeSe₄ tetrahedron, angles 102 to 113°]", "Se": "1 Ge at 2.38 Å, 1 Mn at 2.57 Å (Ge–Se–Mn 83°) and 4 Tl (2 at 3.35 and 2 at 3.48 Å)"}, "shortest_distances_of_other_pairs_Å": {"Mn–Ge": 3.27}, "lowest_mixture_of_other_formulas": [{"formula": "Tl2GeSe3", "space_group": "P-1", "share_of_atoms": 0.75, "formation_energy_eV_per_atom": -0.432, "structure_is_from": "the Materials Project"}, {"formula": "MnSe", "space_group": "P6_3/mmc", "share_of_atoms": 0.25, "formation_energy_eV_per_atom": -0.93, "structure_is_from": "the Materials Project"}], "energy_above_that_mixture_meV_per_atom": -11}, "structure": {"cell": {"a": 8.008, "c": 6.549}, "sites": [["Tl", "4c", 0, 0.5, 0], ["Mn", "2a", 0, 0, 0], ["Ge", "2b", 0, 0, 0.5], ["Se", "8i", 0.1635, 0.1635, 0.2713]], "relaxed_in": "r²SCAN+rVV10", "before_relaxation": {"source": "a calculated one, made by putting other elements into a structure from the Materials Project or the Crystallography Open Database and relaxing it with the learned potential PET-OMat", "space_group": "I-42m", "cell": {"a": 8.187, "c": 6.654}, "sites": [["Tl", "4c", 0, 0.5, 0], ["Mn", "2a", 0, 0, 0], ["Ge", "2b", 0, 0, 0.5], ["Se", "8i", 0.1604, 0.1604, 0.2687]]}}, "notes_on_the_results": {"notes": ["Through its 8 Se, Tl shares faces with 2 Tl, edges with 4 Tl, 2 Mn and 2 Ge, and corners with 8 Tl, 4 Mn and 4 Ge. Through its 4 Se, Mn shares edges with 4 Tl and 2 Ge, and corners with 8 Tl. Through its 4 Se, Ge shares edges with 4 Tl and 2 Mn, and corners with 8 Tl.", "The formation energy is relative to hcp Tl, antiferromagnetic δ-Mn (lower in r²SCAN+rVV10 than its usual form), diamond Ge and trigonal Se.", "The relaxed crystal is itself among the listed phases, one from our own calculations.", "In its magnetic order, a distortion shifts atoms by up to 0.01 Å, which is averaged out in the structure that is given."], "on_the_method": {"known_error": "On compounds with a large volume per atom in our tests, it missed measured formation enthalpies by 0.06 eV per atom and volumes by 1.7% on average. Its competing phases and elements may have used any of our builds. Put on one zero, their energies agreed within 0.13 meV per atom in nine of ten, but about one magnetic run in fifty ended in another state."}}, "run_times": {"relaxation_and_ground_state": ["Our DFT code, r²SCAN+rVV10 single point, 6 runs (spin-polarised): from 10 s (8 atoms, 4×4×4 k-mesh, light settings) to 28 s (8 atoms, 6×6×6 k-mesh) on 4 vCPUs (AMD EPYC), summing to 1.7 min.", "Our DFT code, r²SCAN+rVV10 single point, 2 runs (16 atoms, 32 k-points, spin-polarised, light settings): 9 to 16 s each on 16 vCPUs (AMD EPYC).", "Our DFT code, r²SCAN+rVV10 relaxation (8 atoms, 45 k-points, spin-polarised, 6 steps): 20 s on 4 vCPUs (AMD EPYC).", "Our DFT code, r²SCAN+rVV10 relaxation, 4 runs (spin-polarised): from 9 s (8 atoms, 192 k-points, 2 steps) to 37 s (16 atoms, 108 k-points, 4 steps) on 16 vCPUs (AMD EPYC), summing to 72 s.", "Our DFT code, r²SCAN+rVV10 single point with band energies, 5 runs (16 atoms, spin-polarised): from 15 s (30 k-points, bands at 11 k-points) to 38 s (108 k-points, bands at 78 k-points) on 16 vCPUs (AMD EPYC), summing to 2.4 min.", "Our DFT code, r²SCAN+rVV10+SOC single point with band energies, 2 runs (16 atoms, 30 k-points): 36 s (bands at 11 k-points) and 45 s (with a search for the band edges over many further k-points) on 16 vCPUs (AMD EPYC).", "Together these used 94 vCPU-minutes."]}}